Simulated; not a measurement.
{"formula": "LaAg2", "space_group": "Cmcm", "property": "Bader charges", "method": {"name": "r²SCAN, with Bader's analysis of the density", "program": "our DFT code", "known_error": "In our tests on over 100 crystals, our DFT code's and VASP's mean charges of an element differed by 0.01 e in the median, and by about 0.3 e at most, in perchlorates, where our DFT code's match a calculation with all the electrons."}, "notes": ["A Bader charge is not an oxidation state: in a salt it's usually smaller, and in an alloy it also counts how the atoms share the space.", "Our own script averages the atoms' charges, and gives any maximum of the density on a bond between two like atoms of a non-metal or metalloid to those atoms.", "Electrons between the atoms, as in an electride, count as an atom's unless the density has a maximum there."], "caution": "The crystal's structure or ground state is in some doubt; see the notes after the results.", "values": {"mean_charges_e": {"La": 1.28, "Ag": -0.64}, "mean_basin_volumes_Å3": {"La": 23.2, "Ag": 23.3}}, "structure": {"cell": {"a": 10.114, "b": 5.39, "c": 5.125}, "sites": [["La", "4c", 0, 0.2055, 0.25], ["Ag", "8g", 0.1873, 0.6786, 0.25]], "relaxed_in": "r²SCAN", "starting_structure": "a calculated one from the Alexandria database"}, "ground_state": {"method": "r²SCAN", "program": "our DFT code", "energy_above_hull_meV_per_atom": 66, "magnetic_order": "none"}, "notes_on_the_results": {"notes": ["The remaining notes are on the crystal's structure and ground state.", "The crystal lies 66 meV per atom above another structure of this formula, one from the Materials Project in space group Imma."]}, "run_times": {"this_property": ["Our DFT code, r²SCAN single point with Bader charges (6 atoms, 640 k-points): 37 s on 4 vCPUs (Intel Xeon)."]}}